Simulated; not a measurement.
{"molecule": "Co(CO)(NO)(NCMe)", "what": "How (acetonitrile)(carbonyl)(nitrosyl)cobalt ionises, takes up an electron and breaks into ions, in the gas", "formula": "C3H3CoN2O2", "ligands": {"CO": "carbonyl", "NO": "nitrosyl", "NCMe": "acetonitrile"}, "about": "Each species is calculated as one molecule in vacuum, in its lowest form found. Molecules are chosen to fill series, and some have never been made.", "series": ["The ions of Co(CO)(NO)L (L neutral), in the gas", "Ions by the loss of CO from Co(CO)(NO)L (L neutral), in the gas", "Ions by the loss of NO from Co(CO)(NO)L (L neutral), in the gas", "Ions by the loss of L from Co(CO)(NO)L (L neutral), in the gas"], "method": {"program": "PySCF 2.15.1, with density fitting. Our own code converges most of its orbitals, by direct minimisation, moves the atoms, and does some of its sums in a faster order.", "structures": "Relaxed in ωB97X-D3(BJ) and def2-TZVP (def2-SVP on C and H past 12 atoms), with core potentials beyond Kr, and with diffuse s and p functions for an anion. Differences of its forces gave the harmonic vibrations. Hirshfeld's charges and spins rest on spherical, spin-restricted Hartree–Fock atoms in their ground configurations, with fractional fillings.", "search": "A neutral's shapes, conformers and spins were searched with the learned potential OrbMol-v2, and then with DFT. Each ion was relaxed in its likely spins, first in def2-SVP, from the neutral's structure, from forms that the potential proposed and, with up to 8 atoms, from stretched and bent ones. It's the lowest form that any start reached, even if its bonds changed. Other isomers weren't searched for, and may lie lower. Anions were also given a start with an acetonitrile bound side-on. For Co(CO)(NCMe)⁻, a low form with other bonds that the search had passed over was then tried in ωB97M-V. DFT then also relaxed Co(CO)(NO)(NCMe)⁻, Co(NO)(NCMe)⁻ and Co(CO)(NCMe)⁻ from the potential's forms with an acetonitrile split into CH3 and CN on the metal. DFT then also relaxed Co(CO)(NO)(NCMe)⁻ from the potential's forms with CN on the metal, and the acetonitrile's CH3 on a CO. No neutral had such a start, so an affinity to one of those forms includes the energy of its change of bonds. Whatever its spin, such a further form is given only if, with the shared terms, it's over 0.05 eV below the first in ωB97M-V, and below it in another functional too.", "energies": "Differences of single points on those structures, with all electrons and scalar relativity (X2C), in x2c-TZVPPall with diffuse s, p and d functions (on H, x2c-TZVPall with a diffuse s). Each electronic state is the lowest found in ωB97X-D3(BJ), and the other methods start from it. Open shells are unrestricted, and so is a singlet where that was found to lower it. The main method is ωB97M-V, whose VV10 term is added after convergence, and B2GP-PLYP is a double hybrid. Each species has the spin that is lowest in ωB97M-V, unless all three other functionals put another lower. PBE0, and r²SCAN more so, tend to spread a hole or an extra electron too widely, which makes such ions too stable. An anion counts only if it holds its electron, in ωB97M-V and at its own structure, since the energy of one that doesn't depends on the basis.", "CCSD(T)": "On BHandHLYP's determinant of the same state, in x2c-QZVPPall with diffuse s to f functions (on H, x2c-TZVPPall with diffuse s and p). The empty orbitals are cut to the natural ones with fillings over about 10⁻⁴, and MP2 adds the rest. The valence is correlated, with the outer core of groups 1 to 12 and the filled d shell of groups 13 and 14. It isn't extrapolated to a complete basis.", "shared_terms": "Every method's value includes the same spin–orbit shift, from two-component X2C with Boettger's screening, in a split-valence basis, with 30% exact and 70% non-collinear Slater exchange, whose spin part is scaled where a transition metal's spin would otherwise change. In tests that scaling itself lowered a state by up to 0.14 eV (2% of an ionisation energy), and which states had it isn't recorded. The shift can also miss much of a degenerate level's lowering, which matters most in small radicals of heavy metals. Adiabatic values and thresholds are for 0 K, with the same unscaled zero-point energies. Vertical ones have none. An affinity is positive where the anion lies below the neutral.", "neutrals_whose_search_was_refined_in_PBE0-D3(BJ)_in_dft": ["Co(CO)(NO)(NCMe)", "CO", "NO", "MeCN"]}, "checks_against_measurements": ["On 24 measured vertical ionisation energies of transition metals' compounds (d⁰ and d¹⁰ halides and oxides, metallocenes and two carbonyls), ωB97M-V is off by a mean of 0.22 eV (2.3%), which passes the limit of 5% that was set beforehand, as do its trends. It had no case like this one, so this counts as unchecked.", "On 23 measured adiabatic ionisation energies of transition metals' compounds (small oxides, carbonyls, Cp compounds and three monofluorides), ωB97M-V is off by a mean of 0.22 eV (2.9%), which passes the limit of 5% that was set beforehand, as do its trends. It had no case like this one, so this counts as unchecked.", "On 36 measured adiabatic electron affinities of transition metals' compounds (mostly oxides and carbonyls, with only two halides), ωB97M-V is off by a mean of 0.20 eV (9.8%), which passes the limit of 12% that was set beforehand, as do its trends. It had no case like this one, so this counts as unchecked.", "On 14 measured vertical detachment energies (two thirds of them of metal halides' closed-shell anions), ωB97M-V is off by a mean of 0.13 eV (2.7%), but that is too few to judge. It gave no value for 1 more. Its mean signed error is -2.0%, and its largest is 0.22 eV. Its differences between related molecules are 17% off, and 5 of the 5 that are clearly not zero have the right sign. The other methods' mean errors are PBE0-D3(BJ) 11.1% on 14, r²SCAN-D4 15.0% on 14, B2GP-PLYP-D3(BJ) 5.4% on 14, CCSD(T) 1.2% on 14.", "On 16 measured thresholds of dissociative ionisation (of halomethanes, three hydrides and three carbonyls), ωB97M-V is off by a mean of 0.25 eV (2.1%), which passes the limit of 3% that was set beforehand, as do its trends. It had no case like this one, so this counts as unchecked.", "Vertical affinities and the other thresholds have no check of their own."], "check_of_the_search": "120 of these molecules, of up to 25 atoms, were drawn at random and calculated again from other starts, with twice the search. Of 63 main-group ones, 59 kept their ionisation energies and adiabatic affinity within 0.05 eV (about 0.5% of an ionisation energy), and in 1 a value changed by over 0.2 eV or only one search found the ion. Of 57 with a transition metal, 54 kept their ionisation energies and adiabatic affinity within 0.05 eV (about 0.5% of an ionisation energy), and in none a value changed by over 0.2 eV or only one search found the ion.", "check_in_a_second_code": "Psi4 1.11 repeated ωB97M-V's single points for 56 small molecules drawn at random, from its own first guess and with no search for the electronic state. Of 99 adiabatic ionisation energies and affinities, 88 agree within 0.02 eV (about 0.2% of an ionisation energy, or 1% of an affinity), and 9 differ by over 0.1 eV. In 8 of those Psi4's total energies are the higher, as they would be if it stopped in a higher state. The median difference is 0.3 meV. ", "doubts": ["Some of these results are doubtful; see the notes after them."], "ionisation": {"vertical_ionisation_energy": {"eV": {"ωB97M-V": 6.51, "PBE0-D3(BJ)": 6.59, "r²SCAN-D4": 6.78, "B2GP-PLYP-D3(BJ)": 7.25, "CCSD(T)": 6.69}, "agreement": "They agree on its sign, and span 0.74 eV (11% of ωB97M-V's).", "of_which_eV": {"spin–orbit": 0.0}}, "adiabatic_ionisation_energy": {"eV": {"ωB97M-V": 6.21, "PBE0-D3(BJ)": 6.38, "r²SCAN-D4": 6.75, "B2GP-PLYP-D3(BJ)": 7.11, "CCSD(T)": 6.53}, "agreement": "They agree on its sign, and span 0.90 eV (14% of ωB97M-V's).", "of_which_eV": {"zero-point": 0.0, "spin–orbit": 0.0}}, "the_ion's_relaxation_from_the_neutral's_structure_in_ωB97M-V_eV": -0.3, "the_orbital_that_is_emptied_in_ωB97M-V": {"percent_on": {"Co 3d": 88, "Co 4s": 7}, "rms_radius_Å": 1.0, "note": "One of the two states is a broken-symmetry singlet, which can make this orbital too local.", "without_that_electron_it_is_a": "doublet"}}, "attachment": {"adiabatic_electron_affinity": {"the_ion_is": "rearranged", "eV": {"ωB97M-V": 1.72, "PBE0-D3(BJ)": 1.58, "r²SCAN-D4": 1.66, "B2GP-PLYP-D3(BJ)": 1.04, "CCSD(T)": 1.62}, "agreement": "They agree on its sign, and span 0.68 eV (40% of ωB97M-V's).", "of_which_eV": {"zero-point": 0.16, "spin–orbit": 0.0}}, "anion's_vertical_detachment_energy": {"the_ion_is": "rearranged", "eV": {"ωB97M-V": 3.81, "PBE0-D3(BJ)": 3.77, "r²SCAN-D4": 3.72, "B2GP-PLYP-D3(BJ)": 3.68, "CCSD(T)": 3.87}, "agreement": "They agree on its sign, and span 0.19 eV (5% of ωB97M-V's).", "of_which_eV": {"spin–orbit": 0.0}}, "the_extra_electron's_orbital_in_the_relaxed_anion_in_ωB97M-V": {"percent_on": {"Co 3d": 52, "N 2p": 25, "O 2p": 17}, "rms_radius_Å": 1.5, "without_that_electron_it_is_a": "triplet"}, "notes": ["At the neutral's structure, Co(CO)(NO)(NCMe)⁻ isn't bound in these calculations, so no vertical affinity is given.", "Co(CO)(NO)(NCMe)⁻ has 1 stretched or broken Co–N bond (3.19 Å), 1 stretched or broken C–C bond (3.52 Å) and 2 new Co–C contacts at a bonding distance (2.03, 2.04 Å).", "A spectrum is unlikely to show the adiabatic value, since that form is so unlike the neutral, and a barrier may lie between them.", "In ωB97M-V a doublet form of Co(CO)(NO)(NCMe)⁻ with no acetonitrile split lies 0.76 eV higher at 0 K, and gives an affinity of 0.96 eV.", "With its dipole of 9.4 D in ωB97M-V, the neutral probably does hold an electron at its own structure, in a diffuse orbital, by up to a few tenths of an eV."]}, "breaking": {"a_threshold_is": "The least energy that an electron has to bring, for two parts at rest in their lowest forms. An ion can appear later than that, since no barrier or rate of breaking is calculated, and attachment happens only at the molecule's resonances, which aren't calculated either. A negative threshold means that the step gives out energy. To break a bond into neutrals or an ion pair, an electron usually has to excite the molecule first, which can take several eV more than the energy given. Only the breaks that are listed were calculated, and another, such as one within a ligand or the loss of H2 or HX, may need less.", "breaks": [{"parts": [{"species": "Co(NO)(NCMe)", "name": "(acetonitrile)(nitrosyl)cobalt", "spins": {"Co(NO)(NCMe)": "singlet", "Co(NO)(NCMe)⁺": "doublet", "Co(NO)(NCMe)⁻": "doublet"}, "in_ωB97M-V_eV": {"adiabatic ionisation energy, to Co(NO)(NCMe)⁺ (rearranged)": 5.96, "adiabatic electron affinity, to Co(NO)(NCMe)⁻ (rearranged)": 2.33}, "notes": ["Co(NO)(NCMe) has 1 further Co–C contact at a bonding distance (1.94 Å).", "Co(NO)(NCMe)⁺ has 1 stretched or broken Co–C bond (3.09 Å).", "Co(NO)(NCMe)⁻ has 1 stretched or broken Co–N bond (3.18 Å), 1 stretched or broken C–C bond (3.41 Å) and 1 new Co–C contact at a bonding distance (2.01 Å).", "In ωB97M-V a doublet form of Co(NO)(NCMe)⁻ with no acetonitrile split lies 1.50 eV higher at 0 K, and gives an affinity of 0.83 eV."]}, {"species": "CO", "name": "carbon monoxide", "spins": {"CO": "singlet", "CO⁺": "doublet"}, "in_ωB97M-V_eV": {"adiabatic ionisation energy": 14.21}, "notes": ["No form of CO⁻ was found that holds its electron and lies less than 1 eV above CO, in ωB97X-D3(BJ) and without zero-point energy."]}], "thresholds": [{"bond dissociation energy at 0 K": "Co(CO)(NO)(NCMe) → Co(NO)(NCMe) + CO", "eV": {"ωB97M-V": 1.03, "PBE0-D3(BJ)": 1.22, "r²SCAN-D4": 1.5, "B2GP-PLYP-D3(BJ)": 1.76, "CCSD(T)": 1.38}, "agreement": "They agree on its sign, and span 0.73 eV (71% of ωB97M-V's).", "of_which_eV": {"zero-point": -0.07, "spin–orbit": 0.0}}, {"dissociative ionisation": "e⁻ + Co(CO)(NO)(NCMe) → Co(NO)(NCMe)⁺ (rearranged) + CO + 2 e⁻", "eV": {"ωB97M-V": 6.99, "PBE0-D3(BJ)": 7.34, "r²SCAN-D4": 7.9, "B2GP-PLYP-D3(BJ)": 7.84, "CCSD(T)": 7.38}, "agreement": "They agree on its sign, and span 0.91 eV (13% of ωB97M-V's).", "of_which_eV": {"zero-point": -0.08, "spin–orbit": -0.01}, "dissociation_energy_of_Co(CO)(NO)(NCMe)⁺_into_these_in_ωB97M-V_eV": 0.78}, {"dissociative ionisation": "e⁻ + Co(CO)(NO)(NCMe) → Co(NO)(NCMe) + CO⁺ + 2 e⁻", "eV": {"ωB97M-V": 15.24, "PBE0-D3(BJ)": 15.19, "r²SCAN-D4": 15.33, "B2GP-PLYP-D3(BJ)": 15.78, "CCSD(T)": 15.38}, "agreement": "They agree on its sign, and span 0.59 eV (4% of ωB97M-V's).", "of_which_eV": {"zero-point": -0.07, "spin–orbit": 0.0}, "dissociation_energy_of_Co(CO)(NO)(NCMe)⁺_into_these_in_ωB97M-V_eV": 9.04}, {"dissociative attachment": "e⁻ + Co(CO)(NO)(NCMe) → Co(NO)(NCMe)⁻ (rearranged) + CO", "eV": {"ωB97M-V": -1.3, "PBE0-D3(BJ)": -0.83, "r²SCAN-D4": -0.4, "B2GP-PLYP-D3(BJ)": -0.51, "CCSD(T)": -0.81}, "agreement": "They agree on its sign, and span 0.90 eV (69% of ωB97M-V's).", "of_which_eV": {"zero-point": -0.24, "spin–orbit": 0.0}, "dissociation_energy_of_Co(CO)(NO)(NCMe)⁻_into_these_in_ωB97M-V_eV": 0.42}, {"ion pair": "e⁻ + Co(CO)(NO)(NCMe) → Co(NO)(NCMe)⁻ (rearranged) + CO⁺ + e⁻", "eV": {"ωB97M-V": 12.91, "PBE0-D3(BJ)": 13.14, "r²SCAN-D4": 13.43, "B2GP-PLYP-D3(BJ)": 13.52, "CCSD(T)": 13.19}, "agreement": "They agree on its sign, and span 0.61 eV (5% of ωB97M-V's).", "of_which_eV": {"zero-point": -0.24, "spin–orbit": 0.0}}]}, {"parts": [{"species": "Co(CO)(NCMe)", "name": "(acetonitrile)(carbonyl)cobalt", "spins": {"Co(CO)(NCMe)": "doublet", "Co(CO)(NCMe)⁺": "triplet", "Co(CO)(NCMe)⁻": "triplet"}, "in_ωB97M-V_eV": {"adiabatic ionisation energy": 5.48, "adiabatic electron affinity, to Co(CO)(NCMe)⁻ (rearranged)": 2.08}, "notes": ["Co(CO)(NCMe)⁻ has 1 stretched or broken Co–N bond (3.18 Å), 1 stretched or broken C–C bond (3.78 Å) and 2 new Co–C contacts at a bonding distance (2.02, 2.05 Å).", "In ωB97M-V a singlet form of Co(CO)(NCMe)⁻ with no acetonitrile split lies 1.57 eV higher at 0 K, and gives an affinity of 0.51 eV."]}, {"species": "NO", "name": "nitric oxide", "spins": {"NO": "doublet", "NO⁺": "singlet", "NO⁻": "triplet"}, "in_ωB97M-V_eV": {"adiabatic ionisation energy": 9.35, "adiabatic electron affinity": 0.11}}], "thresholds": [{"bond dissociation energy at 0 K": "Co(CO)(NO)(NCMe) → Co(CO)(NCMe) + NO", "eV": {"ωB97M-V": 1.48, "PBE0-D3(BJ)": 1.7, "r²SCAN-D4": 2.18, "B2GP-PLYP-D3(BJ)": 0.71, "CCSD(T)": 1.63}, "agreement": "They agree on its sign, and span 1.47 eV (99% of ωB97M-V's).", "of_which_eV": {"zero-point": -0.05, "spin–orbit": -0.01}}, {"dissociative ionisation": "e⁻ + Co(CO)(NO)(NCMe) → Co(CO)(NCMe)⁺ + NO + 2 e⁻", "eV": {"ωB97M-V": 6.96, "PBE0-D3(BJ)": 7.32, "r²SCAN-D4": 8.25, "B2GP-PLYP-D3(BJ)": 6.98, "CCSD(T)": 7.63}, "agreement": "They agree on its sign, and span 1.29 eV (19% of ωB97M-V's).", "of_which_eV": {"zero-point": -0.05, "spin–orbit": -0.01}, "dissociation_energy_of_Co(CO)(NO)(NCMe)⁺_into_these_in_ωB97M-V_eV": 0.75}, {"dissociative ionisation": "e⁻ + Co(CO)(NO)(NCMe) → Co(CO)(NCMe) + NO⁺ + 2 e⁻", "eV": {"ωB97M-V": 10.83, "PBE0-D3(BJ)": 11.27, "r²SCAN-D4": 11.77, "B2GP-PLYP-D3(BJ)": 10.05, "CCSD(T)": 10.84}, "agreement": "They agree on its sign, and span 1.72 eV (16% of ωB97M-V's).", "of_which_eV": {"zero-point": -0.02, "spin–orbit": -0.01}, "dissociation_energy_of_Co(CO)(NO)(NCMe)⁺_into_these_in_ωB97M-V_eV": 4.62}, {"dissociative attachment": "e⁻ + Co(CO)(NO)(NCMe) → Co(CO)(NCMe)⁻ (rearranged) + NO", "eV": {"ωB97M-V": -0.6, "PBE0-D3(BJ)": -0.18, "r²SCAN-D4": 0.32, "B2GP-PLYP-D3(BJ)": 0.42, "CCSD(T)": -0.24}, "agreement": "They disagree on its sign, and span 1.02 eV (170% of ωB97M-V's).", "of_which_eV": {"zero-point": -0.24, "spin–orbit": -0.01}, "dissociation_energy_of_Co(CO)(NO)(NCMe)⁻_into_these_in_ωB97M-V_eV": 1.12}, {"dissociative attachment": "e⁻ + Co(CO)(NO)(NCMe) → Co(CO)(NCMe) + NO⁻", "eV": {"ωB97M-V": 1.37, "PBE0-D3(BJ)": 1.5, "r²SCAN-D4": 1.89, "B2GP-PLYP-D3(BJ)": 0.65, "CCSD(T)": 1.62}, "agreement": "They agree on its sign, and span 1.24 eV (91% of ωB97M-V's).", "of_which_eV": {"zero-point": -0.09, "spin–orbit": -0.01}, "dissociation_energy_of_Co(CO)(NO)(NCMe)⁻_into_these_in_ωB97M-V_eV": 3.09}, {"ion pair": "e⁻ + Co(CO)(NO)(NCMe) → Co(CO)(NCMe)⁺ + NO⁻ + e⁻", "eV": {"ωB97M-V": 6.85, "PBE0-D3(BJ)": 7.12, "r²SCAN-D4": 7.95, "B2GP-PLYP-D3(BJ)": 6.92, "CCSD(T)": 7.63}, "agreement": "They agree on its sign, and span 1.10 eV (16% of ωB97M-V's).", "of_which_eV": {"zero-point": -0.09, "spin–orbit": 0.0}}]}, {"parts": [{"species": "Co(CO)(NO)", "name": "carbonyl(nitrosyl)cobalt", "spins": {"Co(CO)(NO)": "singlet", "Co(CO)(NO)⁺": "doublet", "Co(CO)(NO)⁻": "doublet"}, "in_ωB97M-V_eV": {"adiabatic ionisation energy": 7.19, "adiabatic electron affinity": 1.51}}, {"species": "MeCN", "name": "acetonitrile", "spins": {"MeCN": "singlet", "MeCN⁺": "doublet"}, "in_ωB97M-V_eV": {"adiabatic ionisation energy": 11.86}, "notes": ["No form of MeCN⁻ was found that holds its electron and lies less than 1 eV above MeCN, in ωB97X-D3(BJ) and without zero-point energy."]}], "thresholds": [{"bond dissociation energy at 0 K": "Co(CO)(NO)(NCMe) → Co(CO)(NO) + MeCN", "eV": {"ωB97M-V": 1.07, "PBE0-D3(BJ)": 1.15, "r²SCAN-D4": 1.39, "B2GP-PLYP-D3(BJ)": 1.21, "CCSD(T)": 1.41}, "agreement": "They agree on its sign, and span 0.34 eV (32% of ωB97M-V's).", "of_which_eV": {"zero-point": -0.05, "spin–orbit": 0.0}}, {"dissociative ionisation": "e⁻ + Co(CO)(NO)(NCMe) → Co(CO)(NO)⁺ + MeCN + 2 e⁻", "eV": {"ωB97M-V": 8.26, "PBE0-D3(BJ)": 8.59, "r²SCAN-D4": 9.21, "B2GP-PLYP-D3(BJ)": 8.39, "CCSD(T)": 8.87}, "agreement": "They agree on its sign, and span 0.95 eV (12% of ωB97M-V's).", "of_which_eV": {"zero-point": -0.06, "spin–orbit": 0.0}, "dissociation_energy_of_Co(CO)(NO)(NCMe)⁺_into_these_in_ωB97M-V_eV": 2.05}, {"dissociative ionisation": "e⁻ + Co(CO)(NO)(NCMe) → Co(CO)(NO) + MeCN⁺ + 2 e⁻", "eV": {"ωB97M-V": 12.93, "PBE0-D3(BJ)": 12.93, "r²SCAN-D4": 13.07, "B2GP-PLYP-D3(BJ)": 13.27, "CCSD(T)": 13.55}, "agreement": "They agree on its sign, and span 0.62 eV (5% of ωB97M-V's).", "of_which_eV": {"zero-point": -0.19, "spin–orbit": 0.0}, "dissociation_energy_of_Co(CO)(NO)(NCMe)⁺_into_these_in_ωB97M-V_eV": 6.72}, {"dissociative attachment": "e⁻ + Co(CO)(NO)(NCMe) → Co(CO)(NO)⁻ + MeCN", "eV": {"ωB97M-V": -0.44, "PBE0-D3(BJ)": -0.39, "r²SCAN-D4": -0.14, "B2GP-PLYP-D3(BJ)": -0.13, "CCSD(T)": -0.12}, "agreement": "They agree on its sign, and span 0.32 eV (73% of ωB97M-V's).", "of_which_eV": {"zero-point": -0.06, "spin–orbit": -0.01}, "dissociation_energy_of_Co(CO)(NO)(NCMe)⁻_into_these_in_ωB97M-V_eV": 1.28}, {"ion pair": "e⁻ + Co(CO)(NO)(NCMe) → Co(CO)(NO)⁻ + MeCN⁺ + e⁻", "eV": {"ωB97M-V": 11.42, "PBE0-D3(BJ)": 11.4, "r²SCAN-D4": 11.53, "B2GP-PLYP-D3(BJ)": 11.94, "CCSD(T)": 12.02}, "agreement": "They agree on its sign, and span 0.62 eV (5% of ωB97M-V's).", "of_which_eV": {"zero-point": -0.2, "spin–orbit": -0.01}}]}], "notes": ["In ωB97M-V the lowest dissociative ionisation here is e⁻ + Co(CO)(NO)(NCMe) → Co(CO)(NCMe)⁺ + NO + 2 e⁻, at 6.96 eV. Another is lower in r²SCAN-D4 and CCSD(T).", "In ωB97M-V the lowest dissociative attachment here is e⁻ + Co(CO)(NO)(NCMe) → Co(NO)(NCMe)⁻ (rearranged) + CO, at -1.30 eV. It's the lowest in the other methods too.", "Of the thresholds given, the lowest whose ion keeps its own bonds is e⁻ + Co(CO)(NO)(NCMe) → Co(CO)(NO)⁻ + MeCN, at -0.44 eV."]}, "structures": [{"species": "Co(CO)(NO)(NCMe)", "spin": "singlet", "⟨S²⟩_in_ωB97M-V": 1.3, "in_ωB97X-D3(BJ)": {"parts": [{"part": "Co", "count": 1, "Hirshfeld_charge_e": 0.09, "Hirshfeld_spin": 1.38}, {"part": "CO", "count": 1, "distances_Å": {"Co–C": 1.797}, "Hirshfeld_charge_e": -0.07, "Hirshfeld_spin": -0.1}, {"part": "NO", "count": 1, "distances_Å": {"Co–N": 1.712}, "Hirshfeld_charge_e": -0.25, "Hirshfeld_spin": -1.31}, {"part": "NCMe", "count": 1, "distances_Å": {"Co–N": 1.993}, "Hirshfeld_charge_e": 0.23, "Hirshfeld_spin": 0.03}], "angles_degrees": {"C–Co–N": [111, 120], "N–Co–N": [128]}, "zero_point_energy_eV": 1.688, "atoms_Å": "Co 0.000 0.000 0.000; C -0.850 0.143 -1.577; O -1.442 0.358 -2.529; N -0.288 1.157 1.230; O -0.579 2.048 1.950; C 3.480 -2.995 -0.087; C 2.359 -2.064 -0.093; N 1.483 -1.328 -0.099; H 3.916 -3.041 0.911; H 3.131 -3.987 -0.378; H 4.234 -2.657 -0.798"}}, {"species": "Co(CO)(NO)(NCMe)⁺", "spin": "doublet", "⟨S²⟩_in_ωB97M-V": 1.51, "starts_relaxed": {"by the learned potential": 28, "by DFT": 2}, "in_ωB97X-D3(BJ)": {"parts": [{"part": "Co", "count": 1, "Hirshfeld_charge_e": 0.36, "Hirshfeld_spin": 1.84}, {"part": "CO", "count": 1, "distances_Å": {"Co–C": 1.942}, "Hirshfeld_charge_e": 0.18, "Hirshfeld_spin": 0.0}, {"part": "NO", "count": 1, "distances_Å": {"Co–N": 1.77}, "Hirshfeld_charge_e": 0.14, "Hirshfeld_spin": -0.86}, {"part": "NCMe", "count": 1, "distances_Å": {"Co–N": 1.984}, "Hirshfeld_charge_e": 0.31, "Hirshfeld_spin": 0.03}], "angles_degrees": {"C–Co–N": [103, 119], "N–Co–N": [137]}, "zero_point_energy_eV": 1.687, "atoms_Å": "Co 0.000 0.000 0.000; C -1.714 -0.052 0.911; O -2.697 -0.066 1.450; N 1.197 1.213 0.475; O 1.737 2.072 0.988; C -0.206 -3.389 -3.077; C -0.165 -2.319 -2.093; N -0.133 -1.478 -1.317; H 0.407 -3.111 -3.937; H -1.237 -3.549 -3.395; H 0.186 -4.303 -2.628"}}, {"species": "Co(CO)(NO)(NCMe)⁻", "spin": "doublet", "⟨S²⟩_in_ωB97M-V": 1.97, "starts_relaxed": {"by the learned potential": 28, "by DFT": 6}, "in_ωB97X-D3(BJ)": {"parts": [{"part": "Co", "count": 1, "Hirshfeld_charge_e": 0.16, "Hirshfeld_spin": 2.11}, {"part": "CO", "count": 1, "distances_Å": {"Co–C": 1.878}, "Hirshfeld_charge_e": -0.02, "Hirshfeld_spin": 0.01}, {"part": "NO", "count": 1, "distances_Å": {"Co–N": 1.778}, "Hirshfeld_charge_e": -0.29, "Hirshfeld_spin": -1.32}, {"part": "NCMe", "count": 1, "distances_Å": {"Co–N": 3.188}, "Hirshfeld_charge_e": -0.86, "Hirshfeld_spin": 0.2}], "angles_degrees": {"C–Co–N": [102, 106], "N–Co–N": [118]}, "zero_point_energy_eV": 1.531, "atoms_Å": "Co 0.000 0.000 0.000; C 0.657 1.757 0.093; O 1.222 2.745 0.115; N -0.701 -0.343 1.598; O -0.850 0.085 2.701; C 1.826 -0.879 -0.243; C -1.276 0.120 -1.572; N -1.981 0.175 -2.492; H 1.716 -1.970 -0.216; H 2.233 -0.605 -1.225; H 2.564 -0.597 0.516"}}], "notes_on_the_results": {"doubts": ["ωB97M-V is 0.78 eV from CCSD(T) for e⁻ + Co(CO)(NO)(NCMe) → Co(CO)(NCMe)⁺ + NO⁻ + e⁻ (and over 0.35 eV for 7 more thresholds), so the main value is unsure.", "CCSD(T) is unsure, since its triples move it by 0.87 eV for e⁻ + Co(CO)(NO)(NCMe) → Co(CO)(NCMe)⁺ + NO + 2 e⁻ (and over 0.6 eV for 4 more thresholds).", "The double hybrid lies 0.77 eV outside the other functionals' range for e⁻ + Co(CO)(NO)(NCMe) → Co(CO)(NCMe) + NO⁺ + 2 e⁻ (and over 0.6 eV for 2 more thresholds). Either side may be wrong, as where one determinant describes a species badly.", "In ωB97M-V, Co(CO)(NO)(NCMe) is a mixture of spins (⟨S²⟩ is 1.30, against 0.00 for a pure singlet), and no energy is corrected for that.", "In ωB97M-V, Co(CO)(NO)(NCMe)⁺ is a mixture of spins (⟨S²⟩ is 1.51, against 0.75 for a pure doublet), and no energy is corrected for that.", "In B2GP-PLYP-D3(BJ), Co(CO)(NO)(NCMe)⁺ slid away from the electronic state that it started in.", "In ωB97M-V, Co(CO)(NO)(NCMe)⁻ is a mixture of spins (⟨S²⟩ is 1.97, against 0.75 for a pure doublet), and no energy is corrected for that.", "In ωB97M-V, Co(NO)(NCMe) is a mixture of spins (⟨S²⟩ is 1.50, against 0.00 for a pure singlet), and no energy is corrected for that.", "The methods disagree on the spin of Co(NO)(NCMe)⁺: the quartet is lower in B2GP-PLYP-D3(BJ), by up to 0.41 eV. The relaxed Co(NO)(NCMe)⁺ is taken as the doublet in every method.", "In ωB97M-V, Co(NO)(NCMe)⁺ is a mixture of spins (⟨S²⟩ is 1.62, against 0.75 for a pure doublet), and no energy is corrected for that.", "In ωB97M-V, Co(NO)(NCMe)⁻ is a mixture of spins (⟨S²⟩ is 2.08, against 0.75 for a pure doublet), and no energy is corrected for that.", "In the reference determinant of CCSD(T), Co(CO)(NCMe) is a mixture of spins (⟨S²⟩ is 0.96, against 0.75 for a pure doublet), which makes CCSD(T) and B2GP-PLYP-D3(BJ) less sure.", "The methods disagree on the spin of Co(CO)(NCMe)⁻: the singlet is lower in B2GP-PLYP-D3(BJ), by up to 0.67 eV. The relaxed Co(CO)(NCMe)⁻ is taken as the triplet in every method.", "In the reference determinant of CCSD(T), Co(CO)(NCMe)⁻ is a mixture of spins (⟨S²⟩ is 2.17, against 2.00 for a pure triplet), which makes CCSD(T) and B2GP-PLYP-D3(BJ) less sure.", "In ωB97M-V, Co(CO)(NO) is a mixture of spins (⟨S²⟩ is 1.46, against 0.00 for a pure singlet), and no energy is corrected for that.", "In ωB97M-V, Co(CO)(NO)⁺ is a mixture of spins (⟨S²⟩ is 1.59, against 0.75 for a pure doublet), and no energy is corrected for that.", "In ωB97M-V, Co(CO)(NO)⁻ is a mixture of spins (⟨S²⟩ is 2.07, against 0.75 for a pure doublet), and no energy is corrected for that.", "In ωB97M-V, Co(CO)(NO)(NCMe)⁺ at the neutral's structure is a mixture of spins (⟨S²⟩ is 1.48, against 0.75 for a pure doublet), and no energy is corrected for that.", "In B2GP-PLYP-D3(BJ), Co(CO)(NO)(NCMe)⁺ at the neutral's structure slid away from the electronic state that it started in.", "In ωB97M-V, Co(CO)(NO)(NCMe) at the anion's structure is a mixture of spins (⟨S²⟩ is 2.69, against 2.00 for a pure triplet), and no energy is corrected for that.", "In B2GP-PLYP-D3(BJ) and CCSD(T), Co(CO)(NO)(NCMe) at the anion's structure slid away from the electronic state that it started in."]}, "run_times": ["ωB97X-D3(BJ) relaxations of a neutral species, with its vibrations, and its single points in four functionals and with spin–orbit coupling, and its ions at that structure, its Hartree–Fock orbitals and its dipole in small fields, in PySCF (11 atoms): 1,502 s on 8 vCPUs (AMD EPYC).", "CCSD(T) in a quadruple-zeta basis, in PySCF, 7 runs (11 atoms): 3,894 to 12,676 s each on 32 vCPUs (AMD EPYC, Intel Xeon).", "search over the ions' shapes, conformers and spins, with the learned potential OrbMol-v2, 5 runs (5 to 11 atoms): 21 to 45 s each on 4 vCPUs (AMD EPYC, Intel Xeon).", "ωB97X-D3(BJ) relaxations of a cation, with its vibrations, and its single points in four functionals and with spin–orbit coupling, in PySCF (11 atoms): 1,603 s on 8 vCPUs (Intel Xeon).", "ωB97X-D3(BJ) relaxations of an anion, with its vibrations, and its single points in four functionals and with spin–orbit coupling, in PySCF (11 atoms): 3,682 s on 8 vCPUs (AMD EPYC).", "ωB97X-D3(BJ) relaxations of an anion, with its vibrations, and its single points in four functionals and with spin–orbit coupling, in PySCF, 8 runs (2 to 11 atoms): 55 to 4,741 s each on 4 vCPUs (AMD EPYC, Intel Xeon).", "search over shapes, conformers and spins, with the learned potential OrbMol-v2, 3 runs (5 to 9 atoms): 18 to 42 s each on 4 vCPUs (AMD EPYC).", "ωB97X-D3(BJ) relaxations of a neutral species, with its vibrations, and its single points in four functionals and with spin–orbit coupling, and its ions at that structure, its Hartree–Fock orbitals and its dipole in small fields, in PySCF, 6 runs (2 to 9 atoms): 21 to 2,876 s each on 4 vCPUs (AMD EPYC).", "CCSD(T) in a quadruple-zeta basis, in PySCF, 21 runs (5 to 9 atoms): 634 to 5,109 s each on 16 vCPUs (AMD EPYC, Intel Xeon).", "ωB97X-D3(BJ) relaxations of a cation, with its vibrations, and its single points in four functionals and with spin–orbit coupling, in PySCF, 6 runs (2 to 9 atoms): 20 to 2,963 s each on 4 vCPUs (AMD EPYC).", "CCSD(T) in a quadruple-zeta basis, in PySCF, 7 runs (2 to 6 atoms): 7 to 49 s each on 4 vCPUs (AMD EPYC, Intel Xeon).", "ωB97X-D3(BJ) relaxations of an anion, in PySCF, 2 runs (2 to 6 atoms): 14 to 135 s each on 4 vCPUs (AMD EPYC).", "ωB97X-D3(BJ) relaxations of an anion, with a single point in ωB97M-V, in PySCF (9 atoms): 121 s on 4 vCPUs (AMD EPYC).", "a repeat of two charges' ωB97M-V single points, for the orbital between them, in PySCF (11 atoms): 242 s on 8 vCPUs (AMD EPYC).", "ωB97X-D3(BJ) single points of a neutral and its cation, with the neutral's Hartree–Fock orbitals and G0W0 levels, in PySCF (11 atoms): 368 s on 8 vCPUs (AMD EPYC)."]}